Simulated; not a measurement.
{"formula": "Ni3Pt", "space_group": "Cmmm", "property": "plasma frequency and Fermi velocity", "method": {"name": "r²SCAN", "program": "The DFT code and BoltzTraP2 26.3.1", "known_error": "In our tests on 28 metals, its plasma frequencies missed the measured ones by 13% in the median and were mostly too high, most of all in the magnets Fe and FeSn, at 1.7 and 2.6 times the measured."}, "notes": ["BoltzTraP2 interpolated the bands from 6482 irreducible k-points. The sums over the Fermi surface are at 300 K, without spin–orbit coupling. The plasma frequency is Drude's, unscreened. All electrons are taken to have one mean free path λ, which isn't calculated. Correlations that make electrons heavier are left out.", "These are the figures of the magnetic order that is given, and can change much with that order.", "The remaining notes are on the crystal's structure and ground state.", "r²SCAN can give a metal moments that are too large, or that the real one lacks, and can choose the wrong order."], "values": {"plasma_frequency_eV": 5.79, "rms_fermi_velocity_1e5_m_per_s": 3.5, "resistivity_times_mean_free_path_1e-16_ohm_m2": 6.69, "lowest_plasma_frequency_eV": 5.38, "highest_plasma_frequency_eV": 6.16, "resistivity_times_mean_free_path_along_best_axis_1e-16_ohm_m2": 5.95, "resistivity_times_mean_free_path_along_worst_axis_1e-16_ohm_m2": 7.18, "spin_polarisation_of_current_percent": 20}, "structure": {"cell": {"a": 5.127, "b": 10.31, "c": 3.597}, "sites": [["Ni", "4e", 0.25, 0.25, 0], ["Ni", "4g", 0.2366, 0, 0], ["Ni", "4j", 0, 0.1214, 0.5], ["Pt", "4j", 0, 0.3711, 0.5]], "relaxed_in": "r²SCAN", "starting_structure": "a calculated one from the Alexandria database"}, "ground_state": {"method": "r²SCAN", "program": "dft", "energy_above_hull_meV_per_atom": 13, "magnetic_order": "ferromagnetic"}, "notes_on_the_results": {"notes": ["The plasma frequency is 6.16 eV along a, 5.82 along b and 5.38 along c, with a root mean square of 5.79.", "The resistivity times λ is 5.95 × 10⁻¹⁶ Ω m² along a, 7.08 along c and 7.18 along b, with a harmonic mean of 6.69.", "The mean plasma frequency is 4.49 eV for the majority spin and 3.66 eV for the minority spin, which add in squares. In these sums the two spins have 0.13 and 1.11 states per eV and atom, with root-mean-square velocities of 8.38 and 2.34 × 10⁵ m/s. With one relaxation time, the current's spin polarisation is 20%, in favour of the majority spin.", "The remaining notes are on the crystal's structure and ground state.", "The crystal lies 13 meV per atom above another structure of this formula, one from the Materials Project in space group Pm-3m."]}, "run_times": {"this_property": ["r²SCAN single point with band energies, 27 runs (8 atoms, 896 k-points, spin-polarised): from 20 s (bands at 150 k-points) to 34 s (bands at 434 k-points) on 16 vCPUs (AMD EPYC), summing to 12 min.", "BoltzTraP2, band interpolation and Boltzmann transport, 4 runs (8 atoms): from 39 s (19 bands, 868 irreducible k-points) to 66 s (20 bands, 2,288 irreducible k-points) on 4 vCPUs (Intel Xeon), summing to 3.2 min.", "BoltzTraP2, band interpolation and Boltzmann transport (8 atoms, 20 bands, 6,482 irreducible k-points): 3.1 min on 32 vCPUs (AMD EPYC).", "Together these used 5.1 vCPU-hours."]}}